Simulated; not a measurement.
{"formula": "Ca3Bi2Te6", "space_group": "R-3m", "property": "vacancy", "of": {"defect": "Bi vacancy", "ends_as": "Ca on Bi's site, 4.7 Å from a vacancy of Ca", "charge": 0}, "method": {"name": "r²SCAN+rVV10 supercell, relaxed in a fixed cell", "program": "dft", "known_error": "In 25 pure metals the vacancy's energy was 0.3 eV from the measured one on average and up to 1.1 eV off, and five vacancies other than O's in compounds with a gap were 0.2 to 1.1 eV too low; no alloy or metallic compound was checked, and of magnetic compounds only two oxides, whose O vacancies were 0.3 and 0.9 eV too high."}, "notes": ["It is in a supercell of 77 atoms that repeats every 11.8 Å.", "In the compound the chemical potential of Bi is at most its element's, and wherever it is lower, the vacancy costs less by as much.", "This functional tends to spread holes that may really be localised, with a distortion and a deep level, and no starting structure was made to localise a single one.", "Only the neutral defect was calculated, though in a crystal with a gap a charged one may cost less.", "The values leave out spin–orbit coupling.", "The remaining notes are on the crystal's structure and ground state.", "The ground state's two gaps alone don't show whether spin–orbit coupling has inverted the bands.", "Without spin–orbit coupling, the gap in r²SCAN+rVV10 of a compound of Pb, Bi or Po can be far wider than the real one, as it is in PbTe and Bi₂Te₃.", "With spin–orbit coupling a gap in r²SCAN+rVV10 is usually too narrow, unless the bands are inverted, so it needn't be nearer the real one than the gap without."], "caution": "Some of these results are doubtful; see the notes after them.", "structure": {"cell": {"a": 4.446, "c": 64.549}, "sites": [["Ca", "3a", 0, 0, 0], ["Ca", "6c", 0, 0, 0.2762], ["Bi", "6c", 0, 0, 0.4509], ["Te", "6c", 0, 0, 0.0858], ["Te", "6c", 0, 0, 0.1899], ["Te", "6c", 0, 0, 0.3619]], "relaxed_in": "r²SCAN+rVV10", "starting_structure": "a calculated one, made by putting other elements into a structure from the Materials Project or the Crystallography Open Database and relaxing it with the learned potential PET-OMat"}, "values": {"formation_energy_with_its_atom_put_in_its_element_eV": 2.04, "the_same_with_no_atom_moved_eV": 2.8, "element_as": "rhombohedral Bi (space group R-3m)", "change_of_net_moment_muB": null}, "ground_state": {"method": "r²SCAN+rVV10", "program": "dft", "energy_above_hull_meV_per_atom": 15, "magnetic_order": "none"}, "notes_on_the_results": {"notes": ["Relaxing moves the nearest atoms: 6 Te by 0.01 Å outwards on average. One Ca atom moves into the empty site and leaves its own, so the defect is an antisite, 4.7 Å from a vacancy of Ca. The distances that shorten by 0.4 Å or more, to under 3.6 Å, are 2 Ca–Te from 7.13 to 3.18 Å, 1 Ca–Te from 5.46 to 3.19 Å and 1 Ca–Te from 5.57 to 3.20 Å.", "It has no moment in this cell, where both spins share an odd number of electrons equally, though a lone vacancy would have at least one unpaired. The crystal's gap in r²SCAN+rVV10 is 1.15 eV, and the vacancy leaves 3.0 holes in the valence band or near it. Electrons or holes crowd the band of so small a cell, and an estimate of that, 1.10 eV, has been taken off the energy. Even so, the vacancy's energy can lie 0.5 eV from a lone one's.", "The final run's finer k-points lowered the vacancy's energy by 0.11 eV, which is included. A learned potential (PET-OMat) gave DFT its first guess. It also pushed the atoms around this vacancy to look for other minima, and the lowest that it reached in that way led DFT to a higher form. Five further starting structures for DFT had a new bond between two of the vacancy's anions, or one anion moved into the empty site. Those gave no clearly lower form. The potential also relaxed nearby atoms of other elements into the empty site. Only its lowest result was a further starting structure for DFT, with one Ca moved in from 4.7 Å away. That led to the lowest form. No run began with a new bond between the anions around the site that the Ca left, which might lower the form with the moved Ca. A form with the site still empty could persist behind a barrier, which wasn't calculated. Such a search can miss a still lower form. Also relaxed: the same site from its first guess, 0.42 eV higher (its largest move is Te's 0.14 Å); the same site from a pushed guess, 0.65 eV higher, but 0.45 eV lower without our estimates for crowded bands (its largest move is Te's 2.73 Å, its shortest new contact is Te–Te at 2.82 Å and its highest filled level lies about 0.3 eV above the valence band); the same site from a starting structure with bonded anions, 0.68 eV higher, but 0.42 eV lower without our estimates for crowded bands (its largest move is Te's 2.73 Å, its shortest new contact is Te–Te at 2.82 Å and its highest filled level lies about 0.4 eV above the valence band); the same site from a starting structure with an anion in the empty site, 1.00 eV higher; the same site from a starting structure with bonded anions, 1.48 eV higher. Part of that comparison is only on the relaxation's coarser k-points. A hybrid might put the form with bonded anions lowest, since a functional without exact exchange favours holes that are spread out. HSE with 34.5% exact exchange and spin–orbit coupling puts the Te–Te pair of CdTe's Cd vacancy 0.52 eV under the tetrahedral form (Kavanagh et al., arXiv:2103.00984)."]}, "run_times": {"this_property": ["The learned potential PET-OMat, relaxations of a supercell with a vacancy (76 atoms, 1 defect position): 51 s on 16 vCPUs (Intel Xeon).", "r²SCAN+rVV10 relaxation in a fixed cell, 14 runs (76 atoms, 4 k-points): from 84 s (5 steps) to 6.7 min (spin-polarised, 16 steps) on 16 vCPUs (AMD EPYC), summing to 43 min.", "r²SCAN+rVV10 single point, 19 runs (76 atoms): from 35 s (4 k-points) to 3.0 min (12 k-points, spin-polarised) on 16 vCPUs (AMD EPYC), summing to 28 min.", "r²SCAN+rVV10 single point, 2 runs (11 atoms): 23 s (84 k-points) and 24 s (28 k-points) on 4 vCPUs (Intel Xeon).", "r²SCAN+rVV10 single point, 5 runs (76 atoms): from 79 s (4 k-points, spin-polarised) to 7.8 min (12 k-points) on 16 vCPUs (Intel Xeon), summing to 18 min.", "r²SCAN+rVV10 relaxation in a fixed cell, 2 runs (4 k-points): 86 s (77 atoms, 5 steps) and 92 s (76 atoms, 6 steps) on 16 vCPUs (Intel Xeon).", "Together these used 25 vCPU-hours.", "Its runs, timed or not, include those on the perfect crystal, but not any shared ones behind its element's energy.", "Besides those, the learned potential PET-OMat, relaxations with an atom of another element moved into the empty site: 14 min on 16 vCPUs (AMD EPYC), for 64 vacancies at once."]}}